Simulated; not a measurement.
{"formula": "SrHg2O2Cl2", "space_group": "P2_1/c", "property": "point defect", "of": {"defect": "F on O's site", "site": ["O", "4e", 0.3266, 0.0767, 0.9972]}, "method": {"name": "r²SCAN supercell at one k-point, searched from several starting structures in PBEsol, relaxed in VASP, given its energies by single points in our DFT code, corrected for its size, and set against HSE06's band edges", "program": "VASP 6.6.1 for the supercells' structures, with our DFT code for their energies, our DFT code for the band edges and the permittivity, and pydefect 0.10.1 for the correction", "known_error": "Twenty donors' levels were 0.15 eV from measured ones on average, but the seven deeper than 0.1 eV were 0.4 off and the worst 1.4; formation energies were 0.5 eV off for Schottky and Frenkel pairs, nearly all in halides, and a like calculation of neutral oxygen vacancies was 0.8 eV off. All those tests but the oxygen vacancies' had VASP's energies for the supercells, and not our DFT code's. The cells weren't relaxed again in our DFT code, which would usually change the energies only slightly."}, "notes": ["The remaining notes are on the crystal's structure and ground state.", "The gap in r²SCAN is typically 20 to 30% too narrow, by our tests."], "caution": "Some of these results are doubtful; see the notes after them.", "values": {"host_band_gap_eV": 3.08, "stable_charges": [1, -1], "transition_levels": [{"charges": "+1/-1", "above_valence_band_eV": 2.11, "below_conduction_band_eV": 0.97}], "formation_energy_with_fermi_level_at_valence_band_top_eV": {"+1": -0.55, "-1": 3.67}, "formation_energy_with_fermi_level_in_mid_gap_eV": 0.99, "growth_for_these_energies": {"chemical_potentials_from_elements_at_0_K_eV": {"F": -3.69, "O": -0.94}, "in_equilibrium_with": ["elemental Hg", "solid SrCl₂ from the Materials Project", "solid HgCl from the Materials Project", "solid SrClF from the Materials Project"]}}, "structure": {"cell": {"a": 8.297, "b": 7.103, "c": 11.597, "beta": 122.32}, "sites": [["Sr", "4e", 0.1523, 0.1236, 0.3752], ["Hg", "4e", 0.233, 0.5629, 0.6051], ["Hg", "4e", 0.397, 0.6696, 0.3658], ["O", "4e", 0.1522, 0.6827, 0.7288], ["O", "4e", 0.3266, 0.0767, 0.9972], ["Cl", "4e", 0.0924, 0.1777, 0.6273], ["Cl", "4e", 0.4572, 0.6024, 0.1137]], "relaxed_in": "r²SCAN", "starting_structure": "a calculated one from the Materials Project"}, "ground_state": {"method": "r²SCAN", "program": "our DFT code", "energy_above_hull_meV_per_atom": 0, "magnetic_order": "none"}, "notes_on_the_results": {"notes": ["Charges from +1 to −1 were calculated, in a supercell of 56 atoms whose images lie 10.9 Å apart. There, at one mean-value k-point, away from Γ, VASP relaxed 13 defect structures with PBEsol, and then, with r²SCAN, the best at each charge that the defect held. A relaxation stops, often at its first step in the second functional, once it is predicted to gain under 4 meV more in the first or 8 meV in the second, and that gain is counted. One that runs out of steps may have up to 50 meV left. The size correction (after Kumagai and Oba) uses a static permittivity of 9.7 to 10.9 by axis. Of two sites it is on the one that is lowest at a charge of +1, by 0.24 eV in PBEsol. Its other charges were started only there, and on another site its levels may differ.", "Aligned by the mean electrostatic potential, HSE06's valence-band top lies 0.58 eV below r²SCAN's, and its conduction-band bottom 0.34 eV above r²SCAN's, whose gap is 2.16 eV with the supercell's settings. These values leave out spin–orbit coupling, which narrows the ground state's gap by 0.03 eV. Unless it is said below, a deep level stays put while those edges move, so its depth changes by that edge's shift.", "The formation energies and levels are from single points in our DFT code with r²SCAN, at the same k-point, on the structures that VASP relaxed: the perfect cell's and the defect's at charges of +1, 0 and −1, and also as the trapped electron distorts it. The elements' energies are our DFT code's too, as the chemical potentials are. The structures, the spins, the orbitals that decide which states count and the relaxation that follows a capture are VASP's. So are r²SCAN's own gap and band edges above.", "The level (+1/−1) takes more than one electron at once (negative U), and there the charge 0 lies 0.30 eV higher with its electron self-trapped (and its self-interaction taken out).", "At a charge of +1, it has 2 Hg at 2.17 to 2.65 Å and 1 Sr at 2.49 Å, where O had 2 Hg at 2.05 to 2.08 Å and 1 Sr at 2.54 Å, and one Hg atom has moved 0.8 Å away from the defect's site. At a charge of −1, it has 2 Sr at 2.44 to 2.50 Å, 2 Hg at 2.52 to 2.65 Å and 2 O at 2.62 to 2.92 Å, where O had 3 Hg at 2.05 to 2.58 Å and 1 Sr at 2.54 Å (of which 1 Hg is now 3.51 Å away), and lies 1.5 Å off the site.", "By these energies the crystal can't form from Cl₂ and O₂ at 1000 K and 1 bar (−1.20 eV for Cl and −1.10 eV for O), so the growth that needs the least of those gases is taken, whether or not it is the best.", "The following capture's numbers are only for information, and aren't settled, since one of its two states is never stable. At a charge of 0 the defect can capture a hole from the valence-band top, which frees 2.42 eV. The atoms then move, by 9.1 amu^½ Å in mass-weighted distance, and give 1.11 eV to phonons, so the emission peaks at 1.31 eV. Of that relaxation, 0.26 eV is the correction for the cell's size, mostly for the ions' polarisation beyond it. The motion and its forces are only those within the cell. By the forces that set off that motion, the phonons' mean energy is 30 meV, and so the Huang–Rhys factor is 37. That makes the band 0.43 eV wide at half its height in the cold, and 0.59 eV at 300 K. The two states' parabolas cross 0.39 eV up, which is the classical barrier to capture without light. Any error in HSE06's gap passes into these energies. This capture is at the level (+1/0), 2.42 eV above the valence-band top and 0.66 eV below the conduction-band bottom. That isn't among the levels above, since the state at a charge of 0 misses being stable by 0.30 eV where it comes nearest. In that state the electron traps itself. 42% of its orbital is on one Hg, with 29% in all on two O nearby. The Hg's 2 bonds to O, of 2.06 to 2.12 Å, lengthen by between 0.27 and 0.32 Å. The angle between those two bonds closes from 151° to 123°.", "With the Fermi level at the valence-band top, the formation energy is 1.87 eV at a charge of 0. By these runs that charge is never stable.", "With the Fermi level less than 0.55 eV above the valence-band top its energy is below zero, so it would form until it had pushed the Fermi level back.", "Only the nearest neighbours are listed, so longer bonds may be left out. HSE06 often makes so wide a gap too narrow, by a few tenths of an eV or, in the widest, by over 2 eV, so levels may lie further from one edge or both than is given, and one just inside the true gap may be missed. The edges' error also passes into the formation energies of charged states, and of those with a shallow or localised carrier."]}, "run_times": {"this_property": ["Our DFT code, r²SCAN single point (28 atoms, 18 k-points): 21 s on 4 vCPUs (Intel Xeon).", "Our DFT code, HSE06 single point with band energies (28 atoms, 18 k-points, bands at 1 k-point): 3.6 min on 32 vCPUs (Intel Xeon).", "Our DFT code, r²SCAN single point with band energies (28 atoms, 36 k-points, bands at 4 k-points): 13 s on 16 vCPUs (AMD EPYC).", "Our DFT code, r²SCAN DFPT Γ-point phonons, permittivity and Born charges with their ground state (28 atoms, 36 k-points, further k-points of its own for the field's response): 4.4 min on 16 vCPUs (Intel Xeon).", "pydefect, finite-size charge corrections, 19 runs: 2 to 4 s each on 4 vCPUs (AMD EPYC), summing to 50 s.", "Our DFT code, r²SCAN single point, 5 runs (56 atoms, 1 k-point): from 29 s (charged cell) to 58 s (spin-polarised) on 4 vCPUs (Intel Xeon), summing to 3.4 min.", "Our DFT code, r²SCAN single point with band energies (28 atoms, 36 k-points, bands at 12 k-points): 39 s on 4 vCPUs (Intel Xeon).", "Its runs, timed or not, include those on the perfect crystal, and any on an element, but not those behind its hull of competing phases."]}}